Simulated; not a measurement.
{"formula": "AuGaS2", "space_group": "Cc", "property": "point defect", "of": {"defect": "Si on Ga's site"}, "method": {"name": "r²SCAN supercell at one k-point, searched from several starting structures in PBEsol, corrected for its size, and set against HSE06's band edges", "program": "VASP 6.6.1, with our DFT code for the band edges and the permittivity, and pydefect 0.10.1 for the correction"}, "notes": ["Charges from +1 to −3 were calculated, in a supercell of 48 atoms whose images lie 10.6 Å apart. There, at one mean-value k-point, away from Γ, VASP relaxed 20 defect structures with PBEsol, and then, with r²SCAN, the best at each charge that the defect held. A relaxation stops, often at its first step in the second functional, once it is predicted to gain under 4 meV more in the first or 8 meV in the second, and that gain is counted. One that runs out of steps may have up to 50 meV left. The size correction (after Kumagai and Oba) uses a static permittivity of 8.5 to 10.8 by axis.", "The remaining notes are on the crystal's structure and ground state.", "The gap in r²SCAN is typically 20 to 30% too narrow, by our tests.", "With spin–orbit coupling a gap in r²SCAN is usually too narrow, so it needn't be nearer the real one than the gap without."], "caution": "Some of these results are doubtful; see the notes after them.", "structure": {"cell": {"a": 8.648, "b": 8.611, "c": 6.265, "beta": 131.18}, "sites": [["Au", "4a", 0, 0.0125, 0], ["Ga", "4a", 0.0865, 0.3797, 0.4597], ["S", "4a", 0.1691, 0.38, 0.1793], ["S", "4a", 0.2568, 0.1706, 0.7707]], "relaxed_in": "r²SCAN", "starting_structure": "a calculated one from the Alexandria database"}, "values": {"host_band_gap_eV": 2.15, "stable_charges": null, "transition_levels": [{"charges": "+1/0", "above_valence_band_eV": null, "below_conduction_band_eV": null}, {"charges": "0/-1", "above_valence_band_eV": null, "below_conduction_band_eV": null}, {"charges": "-1/-2", "above_valence_band_eV": 2.12, "below_conduction_band_eV": 0.03}], "formation_energy_with_fermi_level_at_valence_band_top_eV": {"+1": 0.29, "0": null, "-1": 3.76, "-2": 5.88, "-3": 8.32}, "formation_energy_with_fermi_level_in_mid_gap_eV": null, "growth_for_these_energies": {"favours_the_defect": "most", "chemical_potentials_from_elements_at_0_K_eV": {"Si": -1.6, "Ga": -1.53}, "in_equilibrium_with": ["the phases into which the crystal would decompose, in its place", "elemental Au", "solid Au₂S from the Materials Project", "solid Ga₂S₃ from the Materials Project", "solid SiS₂ from the Materials Project"]}, "unpaired_electrons": {"+1": 0, "0": 1, "-1": 0, "-2": 1}}, "ground_state": {"method": "r²SCAN", "program": "our DFT code", "energy_above_hull_meV_per_atom": 34, "magnetic_order": "none"}, "notes_on_the_results": {"notes": ["Aligned by the mean electrostatic potential, HSE06's valence-band top lies 0.33 eV below r²SCAN's, and its conduction-band bottom 0.09 eV above r²SCAN's, whose gap is 1.72 eV with the supercell's settings. These values leave out spin–orbit coupling, which narrows the ground state's gap by 0.15 eV. Unless it is said below, a deep level stays put while those edges move, so its depth changes by that edge's shift.", "At a charge of +1, it has 4 S at 2.17 Å, where Ga had 4 S at 2.29 to 2.33 Å. At a charge of −1, it has 3 S at 2.32 to 2.34 Å, where Ga had 4 S at 2.29 to 2.33 Å (of which 1 S is now 3.13 Å away), and one S atom has moved 1.0 Å away from the defect's site. At a charge of −2, with one unpaired electron and 53% of the atoms' spin on one Ga, one Si, one Au and one S, it has 3 S at 2.13 to 2.33 Å and 1 Ga at 2.50 Å, where Ga had 4 S at 2.29 to 2.33 Å (of which 1 S is now 4.26 Å away), and lies 1.0 Å off the site, and one S atom has moved 1.4 Å off its site. At a charge of 0 the defect has the localised electron. 27% of its orbital is on one Si, with 36% in all on three S nearby. The Si's 4 bonds to S, of 2.17 Å, lengthen by between 0.07 and 0.35 Å.", "These energies put the crystal 34 meV per atom above its competing phases of other formulas, so it is taken as level with them, which narrows the chemical potentials' range or fixes them.", "The following capture's numbers are only for information, and aren't settled, since the energy of one of its two charges isn't. At a charge of 0 the defect can capture a hole from the valence-band top, which frees 1.65 eV. The atoms then move, by 5.3 amu^½ Å in mass-weighted distance, and give 0.90 eV to phonons, so the emission peaks at 0.75 eV. Of that relaxation, 0.08 eV is the correction for the cell's size, mostly for the ions' polarisation beyond it. The motion and its forces are only those within the cell. By the forces that set off that motion, the phonons' mean energy is 26 meV, and so the Huang–Rhys factor is 35. That makes the band 0.36 eV wide at half its height in the cold, and 0.53 eV at 300 K. The two states' parabolas cross 0.16 eV up, which is the classical barrier to capture without light. Any error in HSE06's gap passes into these energies.", "That near the conduction-band bottom, and at so high a charge, (−1/−2) may not lie in the gap at all, given the error of the correction for the cell's size.", "At a charge of 0 the electron is loosely trapped. In our tests such ones came out up to 1.1 eV deeper than in HSE06, so that charge's energy and levels aren't settled. That charge may be the lowest in mid-gap, so the energy there isn't settled.", "These numbers aren't settled, and are only for information. The charges that came out stable are +1, 0, −1 and −2. With the Fermi level at the valence-band top, the formation energy came out at 1.94 eV at a charge of 0. A localised carrier's energy is from an orbital of the distorted cell without it, and moves with its band edge from r²SCAN to HSE06. Counted from the valence-band top, the runs put the level (+1/0) at 1.65 eV and the level (0/−1) at 1.82 eV. In mid-gap the formation energy came out at 1.36 eV.", "At a charge of −3, where it isn't stable, the last carriers may be the band's own, which only so small a cell holds near the defect. The level (−1/−2) lies inside r²SCAN's own conduction band, and would leave the gap if it moved with that edge to HSE06's. Only the nearest neighbours are listed, so longer bonds may be left out.", "The remaining notes are on the crystal's structure and ground state.", "Learned potentials relaxed some other structures of this formula and put them higher, and DFT didn't calculate them, so one may still be lower."], "on_the_method": {"known_error": "Twenty donors' levels were 0.15 eV from measured ones on average, but the seven deeper than 0.1 eV were 0.4 off and the worst 1.4; formation energies were 0.5 eV off for Schottky and Frenkel pairs, nearly all in halides, and a like calculation of neutral oxygen vacancies was 0.8 eV off."}}, "run_times": {"this_property": ["Our DFT code, r²SCAN single point (8 atoms, 60 k-points): 22 s on 4 vCPUs (Intel Xeon).", "Our DFT code, HSE06 single point with band energies (8 atoms, 60 k-points, bands at 4 k-points): 75 s on 16 vCPUs (Intel Xeon).", "Our DFT code, r²SCAN single point with band energies (8 atoms, 5×5×5 k-mesh, bands at 4 k-points): 6 s on 4 vCPUs (AMD EPYC).", "Our DFT code, r²SCAN DFPT Γ-point phonons, permittivity and Born charges with their ground state (8 atoms, 100 k-points, further k-points of its own for the field's response): 90 s on 16 vCPUs (Intel Xeon).", "pydefect, finite-size charge corrections, 29 runs: 2 to 3 s each on 4 vCPUs (AMD EPYC), summing to 63 s.", "Its runs, timed or not, include those on the perfect crystal, and any on an element, but not those behind its hull of competing phases."]}}